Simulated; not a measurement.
{"formula": "Ba2NbO(PO4)2F", "space_group": "P2_1", "property": "elastic stiffness", "method": {"name": "r²SCAN, from the stresses under strains of about 1% with the atoms relaxed, at 0 K", "program": "dft", "known_error": "In our tests of r²SCAN on semiconductors and insulators without moments, the bulk modulus was typically 6% from the measured one (167 crystals), and the shear modulus 4%, mostly too high (57)."}, "notes": ["The constants are the independent ones, in Voigt's notation, with x along a and y in the plane of a and b.", "The first three moduli are a polycrystal's, as Hill's means of Reuss's and Voigt's bounds, and they give the sound speeds and the Debye temperature. The hydrostatic bulk modulus is a single crystal's, in the limit of zero pressure. The minimum conductivity is Cahill's estimate of what vibrations alone would carry in the same solid fully disordered, at high temperature, and isn't the crystal's.", "An elastically stable crystal can still have unstable vibrations.", "The remaining notes are on the crystal's structure and ground state.", "In a wide-gap oxide of Ti, V, Nb, Ta, Mo or W, the gap in r²SCAN is typically 0 to 15% below the measured edge of absorption, by our tests."], "values": {"bulk_modulus_GPa": 47.2, "shear_modulus_GPa": 27.7, "young_modulus_GPa": 69.5, "poisson_ratio": 0.25, "elastically_stable": true, "elastic_constants_GPa": {"C11": 99.7, "C12": 23.3, "C13": 31.2, "C22": 71.3, "C23": 26.5, "C33": 100, "C44": 48.7, "C55": 15.5, "C66": 22.0, "C15": 1.1, "C25": 3.0, "C35": 2.2, "C46": -1.0}, "density_g_per_cm3": 4.27, "hydrostatic_bulk_modulus_GPa": 46.2, "bulk_modulus_bounds_GPa": [46.2, 48.1], "shear_modulus_bounds_GPa": [25.5, 29.9], "universal_anisotropy_index": 0.91, "bulk_over_shear_modulus": 1.7, "young_moduli_along_x_y_z_GPa": [86.5, 61.4, 84.8], "linear_compressibilities_along_x_y_z_per_TPa": [5.97, 10.2, 5.5], "longitudinal_sound_speed_km_per_s": 4.44, "transverse_sound_speed_km_per_s": 2.55, "mean_sound_speed_km_per_s": 2.83, "debye_temperature_K": 339, "minimum_lattice_thermal_conductivity_W_per_m_K": 0.86}, "structure": {"cell": {"a": 7.099, "b": 7.197, "c": 9.028, "beta": 90.75}, "sites": [["Ba", "2a", 0.1694, 0, 0.0663], ["Ba", "2a", 0.1725, 0.2166, 0.5733], ["Nb", "2a", 0.4757, 0.3561, 0.2517], ["P", "2a", 0.3025, 0.7186, 0.4269], ["P", "2a", 0.3052, 0.5054, 0.9273], ["O", "2a", 0.1778, 0.5785, 0.5026], ["O", "2a", 0.1783, 0.642, 0.0049], ["O", "2a", 0.1885, 0.8758, 0.359], ["O", "2a", 0.1927, 0.3457, 0.8616], ["O", "2a", 0.2401, 0.2838, 0.2681], ["O", "2a", 0.4302, 0.6032, 0.8093], ["O", "2a", 0.4334, 0.6238, 0.3103], ["O", "2a", 0.4526, 0.8018, 0.5382], ["O", "2a", 0.4598, 0.4262, 0.0373], ["F", "2a", 0.2422, 0.9468, 0.7714]], "relaxed_in": "r²SCAN", "starting_structure": "a calculated one from the Materials Project"}, "ground_state": {"method": "r²SCAN", "program": "dft", "energy_above_hull_meV_per_atom": 0, "magnetic_order": "none"}, "run_times": {"this_property": ["r²SCAN relaxation in a fixed cell for the elastic constants, 9 runs (30 atoms, 48 k-points): from 92 s (7 steps) to 8.1 min (6 steps) on 4 vCPUs, summing to 28 min."]}}